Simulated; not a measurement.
{"formula": "In2Si2O7", "space_group": "C2/m", "property": "doping limits", "method": {"name": "r²SCAN supercells of the charged native defects, at one k-point, corrected for their size, and set against HSE06's band edges", "program": "VASP 6.6.1, with our DFT code for the band edges and the permittivity, and pydefect 0.10.1 for the correction", "known_error": "Where two crystals' limits differed by 0.75 eV or more, the one with the lower value had reached the higher measured carrier density in 26 of 26 p-type pairs, mostly against three oxides, and 36 of 47 n-type ones, and in wide gaps the limits can be too hopeful by 0.7 eV or more."}, "notes": ["The limits are from vacancies of In, Si and O; the vacancy of a whole Si₂O₇ ion; interstitial In, Si and O; the antisites O on Si, O on In, Si on O, Si on In, In on O and In on Si. Net charges are in brackets, with any spin. With its electrons paired, each is taken at its usual charges, or, if it has none, at growing charges of both signs, up to one that is too great for it, and beyond 4 only as far as its ions' full charges lead. Unpaired electrons are tried where one of those states has a level for them. A listed state needn't be the defect's stable one anywhere in the gap, and at a high charge may include carriers that the host traps beside it. No molecular ion was calculated as an interstitial. The supercell has 88 atoms, and its images lie 10.3 Å apart. There, at one mean-value k-point, away from Γ, VASP relaxed 128 defect structures with PBEsol, and then, with r²SCAN, each defect's best at each charge that it held. A relaxation stops, often at its first step in the second functional, once it is predicted to gain under 4 meV more in the first or 8 meV in the second, and that gain is counted. One that runs out of steps may have up to 50 meV left. The size correction (after Kumagai and Oba) uses a static permittivity of 7.6 to 10.3 by axis.", "A limit is the Fermi level at which the first of these native defects costs nothing, and says nothing of whether a dopant dissolves or is shallow.", "The remaining notes are on the crystal's structure and ground state.", "The gap in r²SCAN is typically 20 to 30% too narrow, by our tests."], "caution": "Some of these results are doubtful; see the notes after them.", "values": {"host_band_gap_eV": 4.71, "p_type_limit_above_valence_band_eV": 1.49, "n_type_limit_below_conduction_band_eV": -0.72, "growth_for_these_limits": "the best for each doping"}, "structure": {"cell": {"a": 6.65, "b": 8.634, "c": 4.711, "beta": 102.82}, "sites": [["In", "4g", 0, 0.3078, 0], ["Si", "4i", 0.2201, 0, 0.4101], ["O", "2c", 0, 0, 0.5], ["O", "4i", 0.3897, 0, 0.7171], ["O", "8j", 0.2348, 0.1557, 0.2186]], "relaxed_in": "r²SCAN", "starting_structure": "a measured one from the Crystallography Open Database"}, "ground_state": {"method": "r²SCAN", "program": "our DFT code", "energy_above_hull_meV_per_atom": 0, "magnetic_order": "none"}, "notes_on_the_results": {"notes": ["Aligned by the mean electrostatic potential, HSE06's valence-band top lies 0.79 eV below r²SCAN's, and its conduction-band bottom 0.29 eV above r²SCAN's, whose gap is 3.64 eV with the supercell's settings. The chemical potentials are bounded by the crystal's competing phases, calculated in our DFT code with r²SCAN at 0 K, and by O₂ at 1000 K and 1 bar, with free energies from CODATA and the NIST-JANAF tables. Any lower form of its own formula is ignored.", "p-type limit: 1.49 eV, counted from the valence-band top into the gap. With the Fermi level there, the O vacancy (2+) costs nothing. This is in the growth that favours p-type doping most, with chemical potentials, counted from the elements at 0 K, of −3.10 eV for In, −6.86 eV for Si and −1.10 eV for O, in equilibrium with O₂ gas at 1000 K and 1 bar and solid SiO₂ from the Materials Project.", "In that growth, with the Fermi level at the valence-band top, the formation energies, in the order in which the donors would pin it, are −2.98 eV for the O vacancy (2+), −4.37 eV for In on O (5+), −2.57 eV for interstitial In (3+), −3.50 eV for the Si₂O₇ vacancy (6+), −2.17 eV for interstitial Si (4+), −2.10 eV for In on O (4+, spin 1/2), −1.93 eV for Si on O (6+), −1.30 eV for the Si₂O₇ vacancy (5+, spin 1/2), −0.70 eV for In on O (3+), −0.09 eV for Si on O (5+, spin 1/2), 0.17 eV for Si on In (+), 0.80 eV for Si on O (4+), 0.55 eV for interstitial In (2+, spin 1/2), 0.94 eV for interstitial Si (3+, spin 1/2), 3.68 eV for Si on O (3+, spin 1/2), 2.64 eV for In on O (2+, spin 1/2), 5.92 eV for O on Si (2+), 6.27 eV for Si on O (2+), 3.46 eV for interstitial In (+), 6.93 eV for O on In (2+, spin 3/2), 6.74 eV for In on O (+), 7.73 eV for O on In (+, spin 1) and 7.80 eV for O on Si (+, spin 1/2). For a lower form of Si on O (6+) there is only a rough estimate from PBEsol, by which it would pin the Fermi level later. Around the O vacancy (2+), its 2 nearest Si (at first 1.61 Å away) move about 0.8 Å outwards.", "n-type limit: −0.72 eV, counted from the conduction-band bottom into the gap, and so inside the band. Only with the Fermi level there would interstitial O (2−) cost nothing. This is in the growth that favours n-type doping most, with chemical potentials, counted from the elements at 0 K, of 0.00 eV for In, −2.74 eV for Si and −3.16 eV for O, in equilibrium with elemental In and solid SiO₂ from the Materials Project.", "In that growth, with the Fermi level at the conduction-band bottom, the formation energies, in the order in which the acceptors would pin it, are 1.45 eV for interstitial O (2−), 2.56 eV for the In vacancy (3−), 3.85 eV for In on Si (3−), 7.16 eV for O on In (5−), 6.36 eV for the Si vacancy (4−), 7.15 eV for O on In (4−, spin 1/2), 2.06 eV for In on Si (−), 7.22 eV for the Si vacancy (3−, spin 1/2), 4.83 eV for the In vacancy (2−, spin 1/2), 7.40 eV for In on O (3−), 7.44 eV for O on In (3−), 10.25 eV for O on Si (4−), 10.56 eV for O on Si (3−, spin 1/2), 3.57 eV for interstitial O (−, spin 1/2), 7.49 eV for Si on O (2−), 8.52 eV for O on In (2−, spin 1/2), 5.50 eV for In on O (−), 11.42 eV for O on Si (2−), 7.36 eV for Si on O (−, spin 1/2), 10.68 eV for O on In (−) and 12.77 eV for O on Si (−, spin 1/2). Where a defect costs more at a greater charge, by these energies it never takes that charge with the Fermi level in the gap. For O on Si (6−) there is only a rough estimate from PBEsol, by which it would pin the Fermi level later. Interstitial O (2−) has 2 Si at 1.75 Å, and one O atom has moved 1.1 Å away from it.", "HSE06 often falls short in a gap this wide. DD-RSH-CAM, a hybrid whose exact exchange follows the crystal's screening in r²SCAN, puts the band edges 6.5 eV apart, by our DFT code and without spin–orbit coupling. In oxides that is often 0.5 eV or more too wide. With its edges in place of HSE06's, the same defects would give a p-type limit of 2.81 eV and an n-type limit of −0.24 eV. In our tests on four oxides and nitrides, published n-type limits lay within about 0.2 eV of DD-RSH-CAM's, and three p-type ones between the two hybrids'.", "The Si₂O₇ vacancy (7+), O on Si (4+), O on Si (3+) and O on In (3+) are left out, since each doesn't hold that charge here, and takes electrons from the valence band or from distant atoms. Si on O (4−), Si on O (3−), In on O (2−) and In on Si (2−) are left out, since each doesn't hold that charge here, and gives electrons to the conduction band or to distant atoms. Whether a defect holds a charge was tested only in PBEsol or r²SCAN, so a state that is left out might be held with the Fermi level between r²SCAN's band edge and HSE06's. The n-type limit lies beyond r²SCAN's own band edge, so such a state could pin the Fermi level sooner. One of the runs for each of O on Si (2+) and O on In (3−) gave no usable energy, so a cheaper form may have been missed. Far inside a band, a charge state that wasn't calculated can form first. So may one that the defect doesn't hold at the band's edge. Such a limit can therefore be too hopeful, by up to about 1 eV."]}, "run_times": {"this_property": ["Our DFT code, r²SCAN single point (11 atoms, 80 k-points): 7 s on 4 vCPUs (AMD EPYC).", "Our DFT code, HSE06 single point with band energies (11 atoms, 48 k-points, bands at 3 k-points): 27 s on 16 vCPUs (AMD EPYC).", "Our DFT code, r²SCAN single point with band energies (11 atoms, 144 k-points, bands at 4 k-points): 11 s on 4 vCPUs (AMD EPYC).", "Our DFT code, r²SCAN DFPT Γ-point phonons, permittivity and Born charges with their ground state (11 atoms, 80 k-points, further k-points of its own for the field's response): 21 s on 16 vCPUs (AMD EPYC).", "pydefect, finite-size charge corrections, 173 runs: 2 to 5 s each on 4 vCPUs, summing to 7.8 min.", "Our DFT code, r²SCAN DFPT permittivity and Born charges with their ground state (11 atoms, 80 k-points, further k-points of its own for the field's response): 10 s on 16 vCPUs (Intel Xeon).", "Our DFT code, RPA@r²SCAN dielectric matrix at one q-point with its ground state (11 atoms, 5 k-points, 1,184 empty bands, 150 eV screening cutoff): 10 s on 16 vCPUs (AMD EPYC).", "Our DFT code, DD-RSH-CAM single point (11 atoms, 48 k-points): 20 s on 16 vCPUs (Intel Xeon).", "Our DFT code, DD-RSH-CAM's screened stand-in single point with band energies (11 atoms, 48 k-points, bands at 3 k-points): 42 s on 16 vCPUs (AMD EPYC).", "Its runs, timed or not, include those on the perfect crystal, and any on an element, but not those behind its hull of competing phases."]}}